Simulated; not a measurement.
{"material": "NiGe on BAs(001)", "family": "semiconductors under one contact", "design": {"semiconductor": "BAs", "face": "(001)", "contact": "NiGe"}, "name": "NiGe on BAs(001)", "semiconductor": "BAs", "semiconductor_face": "(001)", "contact": "NiGe", "contact_structure": "MnP type", "contact_space_group": "Pnma", "spin": "none, so any magnetic order is left out", "terminating_element": null, "segregated_element": null, "method": "Periodic cells of alternating semiconductor and contact, each with two interfaces and its own orientation of the contact, which takes the strain. The learned potential PET-MAD chose each cell's endings and arrangement. Our DFT code then relaxed all but the semiconductor's middle in r²SCAN (PAW, 480 eV). A barrier joins r²SCAN's Fermi level to the bulk's HSE06 band edges through the electrostatic potential in that middle, with spin–orbit coupling in the valence edge. It and the interface energy are means of the cell's two interfaces. The interface energy is against the bulk semiconductor and the strained contact, whose strain energy is the learned potential's, at the chemical potentials given, and against the pure element for any added atoms. A relaxation has settled once its forces are under 0.12 eV/Å and the next step promises under 0.03 eV, or once they are under 0.35 eV/Å and two steps have gained under 0.03 eV.", "check_against_measurements": {"summary": "The calculated electron barriers were compared with 84 published values, for cleanly laid metals and a few silicides on 16 semiconductors, and their difference between two semiconductors under one contact was 0.42 eV off (root mean square), or 0.38 eV without two partly finished cases. Diamond, SiC, GaN and ZnO were then set aside, as their barriers had been 0.6 to 1.2 eV off in separate checks of changing the contact, and on the other eleven it was 0.30 eV off, against 0.58 eV for predicting none, with barriers that were 0.16 eV too low on average, and nearly 0.4 eV on ZnS, ZnTe and CdTe. The difference between two contacts on one III–V crystal was worse than predicting none, and so was that between two nitrides or other such compounds on Si or Ge. On Ge, counting a later comparison, six of the seven contacts that were calculated under 0.35 eV measure 0.49 to 0.60. The ordered alloys, InAs, GaSb, AlSb, AlP, BP, BAs, BeTe, CdSe, the polar faces of CdS, compound contacts on any of these but Si and Ge, hole barriers, interface energies and the effect of changing the face are unchecked.", "properties": {"electron barrier": {"bar": "missed, with an error in a change of 0.42 eV, against a bar of 0.40 and 1.50 for predicting no change, once two partly finished cases are counted", "least_change_taken_as_resolved": "0.45 eV"}}, "failed": {"a barrier's change between two contacts on one III–V crystal": "an error in a change of 0.22 eV, against a bar of 0.40 and 0.17 for predicting no change", "a barrier's change between two nitrides or other such compounds on Si or Ge": "an error in a change of 0.36 eV, against a bar of 0.40 and 0.26 for predicting no change"}}, "notes": ["arsenic's chemical potential is against its layers as r²SCAN relaxed them, which lie much further apart than in grey arsenic", "every interface is clean and at 0 K; the search lets the outer 3 to 4 Å of each crystal mix, which for a reactive metal can take up most or all of the contact, as that may be only 11 Å thick", "the search is short and can miss the lowest arrangement, and the barriers have no image lowering or band bending", "the k-mesh is shifted to leave out the zone's centre, so states at a band's very edge aren't sampled; a negative barrier means that the Fermi level lies in the band, and its size is rough", "VASP supplied the band edges' small steps from the k-mesh to the true extrema, and the spin–orbit shift"], "caution": "Some of these results are doubtful; see the notes after them.", "electron_barrier_eV": 1.41, "hole_barrier_eV": 0.35, "hse06_band_gap_eV": 1.76, "interface_energy_J_per_m2": 1.04, "values_are": "means over the cells", "cells_without_a_result": 0, "barrier_standard_error_eV": 0.1, "barrier_standard_error_is": "from the 0.14 eV by which such a contact's cells usually scatter", "chemical_potentials_against_the_elements_eV": {"B": -0.1, "As": -0.1, "Ni": -0.26, "Ge": -0.26}, "cells": [{"contact_face": "(011)", "contact_strains_percent": [0.3, -4.4], "area_angstrom2": 68.7, "formula": "As60B54Ge32Ni40", "electron_barrier_eV": 1.4, "hole_barrier_eV": 0.36, "interface_energy_J_per_m2": 1.03, "k_mesh": [4, 4, 1], "largest_force_eV_per_angstrom": 0.106, "relaxation_settled": true, "thickest_mixed_layer_angstrom": 0.0, "contact_atoms": 72, "contact_atoms_over_3.6_angstrom_from_the_semiconductors": 50, "structure_from_the_learned_potential": {"lattice_angstrom": [[6.769, 0.0, 0.0], [0.0, 10.154, 0.0], [-0.076, -1.704, 37.314]], "species": ["Ni", "Ni", "Ni", "Ni", "Ge", "Ge", "Ge", "Ge", "Ge", "Ge", "Ge", "Ge", "Ni", "Ni", "Ni", "Ni", "Ni", "Ni", "Ni", "Ni", "As", "As", "As", "As", "As", "As", "B", "B", "B", "B", "B", "B", "As", "As", "As", "As", "As", "As", "B", "B", "B", "B", "B", "B", "As", "As", "As", "As", "As", "As", "B", "B", "B", "B", "B", "B", "As", "As", "As", "As", "As", "As", "B", "B", "B", "B", "B", "B", "As", "As", "As", "As", "As", "As", "B", "B", "B", "B", "B", "B", "As", "As", "As", "As", "As", "As", "B", "B", "B", "B", "B", "B", "As", "As", "As", "As", "As", "As", "B", "B", "B", "B", "B", "B", "As", "As", "As", "As", "As", "As", "B", "B", "B", "B", "B", "B", "As", "As", "As", "As", "As", "As", "B", "B", "B", "B", "B", "B", "As", "As", "As", "As", "As", "As", "Ni", "Ni", "Ni", "Ni", "Ni", "Ni", "Ni", "Ni", "Ge", "Ge", "Ge", "Ge", "Ge", "Ge", "Ge", "Ge", "Ni", "Ni", "Ni", "Ni", "Ni", "Ni", "Ni", "Ni", "Ge", "Ge", "Ge", "Ge", "Ge", "Ge", "Ge", "Ge", "Ni", "Ni", "Ni", "Ni", "Ni", "Ni", "Ni", "Ni", "Ge", "Ge", "Ge", "Ge", "Ge", "Ge", "Ge", "Ge", "Ni", "Ni", "Ni", "Ni"], "cartesian_positions_angstrom": [[3.26, 4.584, -16.311], [6.645, 2.184, -16.309], [3.284, 9.692, -16.007], [6.671, 7.228, -16.004], [1.809, 1.23, -15.262], [5.195, 5.536, -15.262], [5.158, 0.841, -15.216], [1.774, 5.921, -15.214], [3.298, 8.009, -14.201], [6.681, 8.912, -14.201], [0.039, 3.394, -14.229], [3.423, 3.377, -14.229], [5.343, 7.145, -13.605], [1.957, 9.775, -13.604], [1.257, 7.223, -13.46], [4.643, 9.697, -13.456], [5.068, 2.059, -13.087], [1.682, 4.709, -13.081], [1.77, 2.104, -13.05], [5.156, 4.663, -13.048], [1.701, 0.334, -11.472], [5.083, 6.443, -11.471], [1.681, 6.411, -11.415], [5.066, 0.369, -11.415], [1.702, 3.417, -11.194], [5.087, 3.348, -11.194], [0.008, 0.085, -10.274], [3.391, 6.69, -10.273], [6.757, 6.659, -10.234], [3.373, 0.117, -10.233], [3.392, 3.393, -10.032], [0.008, 3.379, -10.032], [3.386, 8.471, -9.126], [6.769, 8.459, -9.126], [0.012, 1.672, -8.91], [3.396, 5.102, -8.912], [6.76, 5.08, -8.896], [3.377, 1.693, -8.893], [1.692, 8.462, -7.88], [5.077, 8.465, -7.878], [1.695, 5.092, -7.734], [5.081, 1.682, -7.731], [1.692, 1.683, -7.718], [5.075, 5.089, -7.72], [5.078, 10.124, -6.597], [1.693, 6.804, -6.599], [5.078, 6.805, -6.595], [1.694, 10.12, -6.596], [1.693, 3.39, -6.55], [5.077, 3.384, -6.548], [3.385, -0.022, -5.395], [3.384, 3.383, -5.361], [3.384, 6.793, -5.395], [0.001, -0.022, -5.395], [0.0, 3.388, -5.362], [0.001, 6.794, -5.396], [3.385, 1.681, -4.19], [3.385, 5.089, -4.191], [3.385, 8.463, -4.182], [0.001, 1.684, -4.191], [0.0, 5.091, -4.19], [0.0, 8.464, -4.182], [5.077, 8.461, -2.992], [5.077, 1.692, -2.992], [5.077, 5.077, -2.992], [1.692, 8.461, -2.992], [1.692, 1.692, -2.992], [1.692, 5.077, -2.992], [5.077, 0.0, -1.795], [5.077, 3.384, -1.795], [5.077, 6.769, -1.795], [1.692, 0.0, -1.795], [1.692, 3.384, -1.795], [1.692, 6.769, -1.795], [0.0, 6.769, -0.598], [0.0, 0.0, -0.598], [0.0, 3.384, -0.598], [3.384, 6.769, -0.598], [3.384, 0.0, -0.598], [3.384, 3.384, -0.598], [0.0, 8.461, 0.598], [0.0, 1.692, 0.598], [0.0, 5.077, 0.598], [3.384, 8.461, 0.598], [3.384, 1.692, 0.598], [3.384, 5.077, 0.598], [1.692, 5.077, 1.795], [1.692, 8.461, 1.795], [1.692, 1.692, 1.795], [5.077, 5.077, 1.795], [5.077, 8.461, 1.795], [5.077, 1.692, 1.795], [1.692, 6.769, 2.992], [1.692, 0.0, 2.992], [1.692, 3.384, 2.992], [5.077, 6.769, 2.992], [5.077, 0.0, 2.992], [5.077, 3.384, 2.992], [3.383, 3.375, 4.186], [3.384, 6.767, 4.192], [3.384, 0.007, 4.184], [0.0, 3.375, 4.184], [-0.001, 6.768, 4.192], [-0.001, 0.006, 4.186], [3.384, 5.058, 5.38], [3.384, 8.48, 5.377], [3.384, 1.689, 5.398], [-0.001, 5.056, 5.377], [-0.0, 8.477, 5.381], [-0.0, 1.693, 5.397], [5.079, 5.045, 6.57], [1.689, 5.047, 6.571], [1.694, 8.487, 6.57], [5.073, 8.486, 6.571], [5.076, 1.691, 6.6], [1.691, 1.688, 6.601], [5.076, 6.761, 7.703], [1.692, 6.771, 7.704], [1.698, 3.363, 7.81], [5.083, 0.017, 7.81], [5.069, 3.367, 7.819], [1.685, 0.011, 7.82], [3.384, 6.761, 8.855], [6.768, 6.768, 8.855], [0.006, 3.376, 9.009], [3.392, 10.155, 9.009], [3.375, 3.376, 9.043], [6.761, 0.0, 9.043], [3.394, 8.387, 10.07], [0.008, 5.144, 10.07], [3.368, 5.159, 10.165], [6.753, 8.37, 10.165], [3.392, 1.661, 10.347], [0.007, 1.718, 10.35], [1.797, 8.187, 11.684], [5.179, 5.33, 11.686], [1.849, 2.884, 11.749], [5.241, 0.471, 11.752], [4.973, 8.137, 11.761], [1.588, 5.378, 11.762], [4.923, 2.811, 11.863], [1.535, 0.544, 11.871], [6.76, 3.919, 12.854], [3.377, 9.594, 12.854], [3.4, 4.309, 12.884], [0.017, 9.196, 12.888], [1.676, 6.937, 13.637], [5.063, 6.577, 13.639], [5.08, 1.466, 13.862], [1.694, 1.893, 13.862], [0.197, 5.458, 14.676], [3.58, 8.055, 14.676], [3.604, 2.979, 14.848], [0.219, 0.379, 14.848], [3.156, 0.443, 15.069], [3.143, 5.537, 14.931], [6.541, 2.917, 15.071], [6.526, 7.976, 14.938], [1.678, 4.023, 15.927], [1.691, 8.979, 15.896], [5.075, 4.533, 15.896], [5.06, 9.491, 15.927], [0.001, 1.406, 16.949], [0.004, 6.519, 16.844], [3.384, 1.952, 16.949], [3.387, 6.992, 16.842], [5.346, 3.027, 17.781], [5.295, 8.034, 17.836], [1.911, 5.478, 17.838], [1.961, 0.331, 17.782], [4.821, 0.403, 18.064], [4.868, 5.56, 18.07], [1.436, 2.957, 18.065], [1.483, 7.954, 18.072], [3.4, 4.014, 18.953], [3.389, 8.966, 19.056], [0.003, 4.547, 19.056], [0.015, 9.498, 18.954], [1.695, 1.417, 19.878], [1.736, 6.523, 20.035], [5.078, 1.941, 19.878], [5.121, 6.987, 20.034], [0.217, 2.946, 20.799], [0.269, 8.109, 20.947], [3.654, 5.402, 20.947], [3.602, 0.412, 20.8]]}, "structure_relaxed_in_r2scan": {"lattice_angstrom": [[6.769, 0.0, 0.0], [0.0, 10.154, 0.0], [-0.087, -1.703, 37.356]], "species": ["Ni", "Ni", "Ni", "Ni", "Ge", "Ge", "Ge", "Ge", "Ge", "Ge", "Ge", "Ge", "Ni", "Ni", "Ni", "Ni", "Ni", "Ni", "Ni", "Ni", "As", "As", "As", "As", "As", "As", "B", "B", "B", "B", "B", "B", "As", "As", "As", "As", "As", "As", "B", "B", "B", "B", "B", "B", "As", "As", "As", "As", "As", "As", "B", "B", "B", "B", "B", "B", "As", "As", "As", "As", "As", "As", "B", "B", "B", "B", "B", "B", "As", "As", "As", "As", "As", "As", "B", "B", "B", "B", "B", "B", "As", "As", "As", "As", "As", "As", "B", "B", "B", "B", "B", "B", "As", "As", "As", "As", "As", "As", "B", "B", "B", "B", "B", "B", "As", "As", "As", "As", "As", "As", "B", "B", "B", "B", "B", "B", "As", "As", "As", "As", "As", "As", "B", "B", "B", "B", "B", "B", "As", "As", "As", "As", "As", "As", "Ni", "Ni", "Ni", "Ni", "Ni", "Ni", "Ni", "Ni", "Ge", "Ge", "Ge", "Ge", "Ge", "Ge", "Ge", "Ge", "Ni", "Ni", "Ni", "Ni", "Ni", "Ni", "Ni", "Ni", "Ge", "Ge", "Ge", "Ge", "Ge", "Ge", "Ge", "Ge", "Ni", "Ni", "Ni", "Ni", "Ni", "Ni", "Ni", "Ni", "Ge", "Ge", "Ge", "Ge", "Ge", "Ge", "Ge", "Ge", "Ni", "Ni", "Ni", "Ni"], "cartesian_positions_angstrom": [[3.265, 4.584, -16.339], [6.649, 2.182, -16.339], [3.301, 9.71, -16.0], [6.686, 7.211, -15.999], [1.848, 1.29, -15.282], [5.233, 5.478, -15.283], [5.176, 0.89, -15.187], [1.791, 5.876, -15.187], [3.291, 8.004, -14.237], [6.675, 8.916, -14.236], [0.054, 3.369, -14.248], [3.439, 3.4, -14.247], [5.338, 7.126, -13.655], [1.953, 9.794, -13.655], [1.261, 7.226, -13.487], [4.644, 9.696, -13.486], [5.016, 2.063, -13.03], [1.63, 4.706, -13.031], [1.816, 2.114, -13.048], [5.201, 4.655, -13.049], [1.695, 0.302, -11.492], [5.08, 6.466, -11.492], [1.671, 6.455, -11.412], [5.055, 0.313, -11.412], [1.706, 3.404, -11.169], [5.091, 3.368, -11.169], [0.003, 0.074, -10.284], [3.388, 6.696, -10.285], [6.751, 6.674, -10.243], [3.366, 0.096, -10.243], [3.395, 3.392, -10.032], [0.01, 3.378, -10.032], [3.383, 8.466, -9.118], [6.767, 8.458, -9.118], [0.007, 1.668, -8.92], [3.392, 5.102, -8.92], [6.758, 5.084, -8.904], [3.373, 1.686, -8.905], [1.691, 8.461, -7.877], [5.075, 8.464, -7.876], [1.693, 5.095, -7.74], [5.077, 1.675, -7.74], [1.688, 1.684, -7.726], [5.073, 5.086, -7.726], [5.076, 10.123, -6.598], [1.692, 6.801, -6.598], [5.077, 6.8, -6.597], [1.692, 10.124, -6.597], [1.689, 3.39, -6.557], [5.074, 3.38, -6.557], [3.384, -0.021, -5.394], [3.382, 3.383, -5.368], [3.384, 6.791, -5.395], [-0.0, -0.021, -5.394], [-0.002, 3.388, -5.368], [0.0, 6.791, -5.394], [3.384, 1.682, -4.192], [3.385, 5.086, -4.193], [3.384, 8.461, -4.184], [0.0, 1.684, -4.193], [-0.001, 5.088, -4.192], [0.0, 8.462, -4.184], [5.077, 8.461, -2.992], [5.077, 1.692, -2.992], [5.077, 5.077, -2.992], [1.692, 8.461, -2.992], [1.692, 1.692, -2.992], [1.692, 5.077, -2.992], [5.077, 0.0, -1.795], [5.077, 3.384, -1.795], [5.077, 6.769, -1.795], [1.692, 0.0, -1.795], [1.692, 3.384, -1.795], [1.692, 6.769, -1.795], [0.0, 6.769, -0.598], [0.0, 0.0, -0.598], [0.0, 3.384, -0.598], [3.384, 6.769, -0.598], [3.384, 0.0, -0.598], [3.384, 3.384, -0.598], [0.0, 8.461, 0.598], [0.0, 1.692, 0.598], [0.0, 5.077, 0.598], [3.384, 8.461, 0.598], [3.384, 1.692, 0.598], [3.384, 5.077, 0.598], [1.692, 5.077, 1.795], [1.692, 8.461, 1.795], [1.692, 1.692, 1.795], [5.077, 5.077, 1.795], [5.077, 8.461, 1.795], [5.077, 1.692, 1.795], [1.692, 6.769, 2.992], [1.692, 0.0, 2.992], [1.692, 3.384, 2.992], [5.077, 6.769, 2.992], [5.077, 0.0, 2.992], [5.077, 3.384, 2.992], [3.383, 3.375, 4.186], [3.384, 6.769, 4.192], [3.385, 0.009, 4.182], [0.0, 3.375, 4.182], [-0.001, 6.768, 4.192], [-0.002, 0.009, 4.186], [3.381, 5.058, 5.376], [3.382, 8.481, 5.373], [3.381, 1.688, 5.397], [-0.002, 5.056, 5.372], [-0.004, 8.478, 5.376], [-0.004, 1.694, 5.397], [5.077, 5.046, 6.561], [1.685, 5.05, 6.566], [1.691, 8.49, 6.562], [5.07, 8.486, 6.567], [5.072, 1.694, 6.601], [1.688, 1.688, 6.601], [5.07, 6.76, 7.693], [1.685, 6.775, 7.693], [1.693, 3.366, 7.81], [5.077, 0.015, 7.811], [5.065, 3.372, 7.817], [1.68, 0.01, 7.818], [3.378, 6.759, 8.85], [6.762, 6.774, 8.85], [0.0, 3.384, 9.021], [3.384, 10.151, 9.022], [3.37, 3.377, 9.051], [6.754, 0.005, 9.055], [3.385, 8.381, 10.06], [0.001, 5.152, 10.061], [3.352, 5.166, 10.162], [6.736, 8.366, 10.163], [3.384, 1.662, 10.347], [-0.001, 1.721, 10.354], [1.783, 8.169, 11.659], [5.167, 5.349, 11.66], [1.904, 2.899, 11.754], [5.296, 0.459, 11.759], [4.95, 8.109, 11.737], [1.568, 5.408, 11.739], [4.846, 2.807, 11.898], [1.452, 0.552, 11.912], [6.737, 3.918, 12.843], [3.352, 9.6, 12.843], [3.394, 4.367, 12.906], [0.007, 9.139, 12.912], [1.691, 6.955, 13.647], [5.076, 6.562, 13.647], [5.068, 1.439, 13.883], [1.683, 1.926, 13.885], [0.22, 5.466, 14.698], [3.604, 8.049, 14.7], [3.611, 2.975, 14.842], [0.226, 0.386, 14.841], [3.129, 0.429, 15.091], [3.134, 5.537, 14.963], [6.514, 2.933, 15.092], [6.518, 7.976, 14.97], [1.679, 4.006, 15.952], [1.683, 8.954, 15.909], [5.067, 4.561, 15.909], [5.064, 9.511, 15.952], [0.014, 1.373, 16.955], [0.026, 6.503, 16.861], [3.398, 1.986, 16.956], [3.41, 7.008, 16.86], [5.388, 3.025, 17.779], [5.33, 8.019, 17.853], [1.946, 5.494, 17.855], [2.003, 0.335, 17.78], [4.803, 0.39, 18.096], [4.871, 5.559, 18.094], [1.418, 2.971, 18.095], [1.486, 7.955, 18.094], [3.412, 4.006, 18.974], [3.402, 8.926, 19.076], [0.018, 4.587, 19.077], [0.027, 9.507, 18.974], [1.716, 1.385, 19.882], [1.786, 6.494, 20.064], [5.1, 1.975, 19.881], [5.171, 7.02, 20.063], [0.266, 2.945, 20.779], [0.349, 8.098, 20.984], [3.734, 5.416, 20.983], [3.65, 0.414, 20.779]]}}, {"contact_face": "(001)", "contact_strains_percent": [-1.9, -4.4], "area_angstrom2": 68.7, "formula": "As60B54Ge32Ni39", "electron_barrier_eV": 1.43, "hole_barrier_eV": 0.33, "interface_energy_J_per_m2": 1.04, "k_mesh": [4, 4, 1], "largest_force_eV_per_angstrom": 0.107, "relaxation_settled": true, "thickest_mixed_layer_angstrom": 0.0, "contact_atoms": 71, "contact_atoms_over_3.6_angstrom_from_the_semiconductors": 50, "structure_from_the_learned_potential": {"lattice_angstrom": [[6.769, 0.0, 0.0], [0.0, 10.154, 0.0], [0.003, 2.345, 37.405]], "species": ["Ni", "Ni", "Ni", "Ni", "Ge", "Ge", "Ge", "Ge", "Ge", "Ge", "Ge", "Ge", "Ni", "Ni", "Ni", "Ni", "Ni", "Ni", "Ni", "Ni", "As", "As", "As", "As", "As", "As", "B", "B", "B", "B", "B", "B", "As", "As", "As", "As", "As", "As", "B", "B", "B", "B", "B", "B", "As", "As", "As", "As", "As", "As", "B", "B", "B", "B", "B", "B", "As", "As", "As", "As", "As", "As", "B", "B", "B", "B", "B", "B", "As", "As", "As", "As", "As", "As", "B", "B", "B", "B", "B", "B", "As", "As", "As", "As", "As", "As", "B", "B", "B", "B", "B", "B", "As", "As", "As", "As", "As", "As", "B", "B", "B", "B", "B", "B", "As", "As", "As", "As", "As", "As", "B", "B", "B", "B", "B", "B", "As", "As", "As", "As", "As", "As", "B", "B", "B", "B", "B", "B", "As", "As", "As", "As", "As", "As", "Ni", "Ni", "Ni", "Ni", "Ni", "Ni", "Ni", "Ge", "Ge", "Ge", "Ge", "Ge", "Ge", "Ge", "Ge", "Ni", "Ni", "Ni", "Ni", "Ni", "Ni", "Ni", "Ni", "Ge", "Ge", "Ge", "Ge", "Ge", "Ge", "Ge", "Ge", "Ni", "Ni", "Ni", "Ni", "Ni", "Ni", "Ni", "Ni", "Ge", "Ge", "Ge", "Ge", "Ge", "Ge", "Ge", "Ge", "Ni", "Ni", "Ni", "Ni"], "cartesian_positions_angstrom": [[6.765, 3.493, -16.092], [3.382, 3.502, -16.082], [3.381, 8.594, -16.038], [6.765, 8.591, -16.031], [1.695, 1.941, -15.305], [5.069, 1.941, -15.305], [1.69, 7.168, -15.172], [5.072, 7.167, -15.172], [3.386, 5.05, -14.371], [0.002, 4.988, -14.337], [6.77, 10.116, -14.218], [3.385, 10.107, -14.227], [5.042, 3.569, -13.744], [1.733, 3.569, -13.744], [1.689, 8.652, -13.296], [5.085, 8.652, -13.296], [1.688, 5.975, -13.164], [5.085, 5.974, -13.164], [5.069, 1.154, -13.024], [1.703, 1.154, -13.024], [5.075, 3.14, -11.543], [1.693, 3.14, -11.543], [1.694, 7.2, -11.292], [5.08, 7.2, -11.292], [1.694, 9.909, -11.226], [5.078, 9.909, -11.226], [6.769, 3.325, -10.335], [3.384, 3.323, -10.331], [3.387, 6.905, -10.136], [6.772, 6.907, -10.134], [3.386, 10.075, -10.06], [6.769, 10.076, -10.06], [3.387, 5.071, -9.115], [0.001, 5.072, -9.115], [3.385, 1.697, -9.007], [6.77, 1.699, -9.009], [6.77, 8.466, -8.808], [3.386, 8.465, -8.809], [5.078, 5.07, -7.87], [1.693, 5.072, -7.872], [1.692, 1.701, -7.796], [5.077, 1.699, -7.797], [1.693, 8.464, -7.663], [5.078, 8.466, -7.663], [5.078, 3.398, -6.62], [1.693, 3.401, -6.62], [1.693, 6.729, -6.576], [5.078, 6.73, -6.576], [5.077, 0.032, -6.544], [1.693, 0.031, -6.546], [3.384, 0.021, -5.36], [3.385, 3.396, -5.407], [3.385, 6.741, -5.38], [0.0, 0.021, -5.36], [0.0, 3.395, -5.407], [0.0, 6.741, -5.38], [3.385, 1.709, -4.186], [3.385, 5.069, -4.183], [3.385, 8.457, -4.194], [0.0, 1.709, -4.186], [0.001, 5.068, -4.183], [0.001, 8.457, -4.194], [5.077, 8.461, -2.992], [5.077, 1.692, -2.992], [5.077, 5.077, -2.992], [1.692, 8.461, -2.992], [1.692, 1.692, -2.992], [1.692, 5.077, -2.992], [5.077, 0.0, -1.795], [5.077, 3.384, -1.795], [5.077, 6.769, -1.795], [1.692, 0.0, -1.795], [1.692, 3.384, -1.795], [1.692, 6.769, -1.795], [0.0, 6.769, -0.598], [0.0, 0.0, -0.598], [0.0, 3.384, -0.598], [3.384, 6.769, -0.598], [3.384, 0.0, -0.598], [3.384, 3.384, -0.598], [0.0, 8.461, 0.598], [0.0, 1.692, 0.598], [0.0, 5.077, 0.598], [3.384, 8.461, 0.598], [3.384, 1.692, 0.598], [3.384, 5.077, 0.598], [1.692, 5.077, 1.795], [1.692, 8.461, 1.795], [1.692, 1.692, 1.795], [5.077, 5.077, 1.795], [5.077, 8.461, 1.795], [5.077, 1.692, 1.795], [1.692, 6.769, 2.992], [1.692, 0.0, 2.992], [1.692, 3.384, 2.992], [5.077, 6.769, 2.992], [5.077, 0.0, 2.992], [5.077, 3.384, 2.992], [3.384, 3.378, 4.19], [3.384, 6.764, 4.185], [3.384, 0.003, 4.181], [-0.001, 3.379, 4.192], [-0.001, 6.768, 4.19], [-0.001, 0.006, 4.184], [3.384, 5.07, 5.384], [3.384, 8.466, 5.366], [3.384, 1.685, 5.39], [-0.0, 5.071, 5.388], [-0.0, 8.473, 5.376], [-0.0, 1.688, 5.398], [5.069, 8.473, 6.56], [1.699, 8.474, 6.559], [1.693, 5.068, 6.584], [5.074, 5.069, 6.584], [5.071, 1.68, 6.597], [1.697, 1.679, 6.597], [5.075, 6.789, 7.743], [1.692, 6.79, 7.741], [1.7, 10.135, 7.797], [1.7, 3.372, 7.792], [5.067, 3.373, 7.792], [5.067, 10.135, 7.797], [3.382, 6.804, 8.918], [6.768, 6.78, 8.923], [-0.001, 10.107, 8.98], [6.767, 3.358, 8.984], [3.383, 3.395, 9.016], [3.384, 10.135, 9.033], [6.767, 5.091, 10.092], [3.382, 5.15, 10.126], [6.766, 1.652, 10.155], [3.381, 8.418, 10.222], [6.766, 8.399, 10.236], [3.382, 1.715, 10.267], [1.642, 5.554, 11.679], [5.123, 5.554, 11.678], [5.212, 0.98, 11.703], [1.55, 0.981, 11.704], [1.717, 8.462, 11.873], [5.049, 8.461, 11.872], [3.383, 2.335, 12.554], [3.383, 9.956, 12.826], [6.766, 9.866, 12.898], [3.382, 4.673, 12.951], [6.767, 4.745, 13.081], [1.688, 6.845, 13.679], [5.076, 6.845, 13.679], [5.187, 1.951, 13.885], [1.581, 1.948, 13.887], [3.382, 8.368, 14.574], [6.767, 8.349, 14.642], [6.768, 3.317, 14.85], [3.381, 3.278, 14.842], [3.384, 0.768, 15.157], [3.382, 5.859, 15.165], [6.767, 0.761, 15.261], [6.766, 5.876, 15.248], [5.058, 9.431, 15.954], [5.056, 4.396, 16.056], [1.708, 9.431, 15.955], [1.71, 4.396, 16.058], [3.384, 2.271, 16.985], [3.384, 7.393, 16.894], [6.769, 2.333, 17.028], [6.769, 7.438, 16.946], [5.103, 0.81, 17.759], [5.092, 5.936, 17.777], [1.664, 0.81, 17.76], [1.676, 5.936, 17.778], [5.043, 8.455, 18.238], [5.044, 3.368, 18.318], [1.725, 8.455, 18.238], [1.725, 3.368, 18.319], [3.384, 9.956, 19.073], [3.385, 4.898, 19.086], [6.769, 9.902, 19.084], [6.769, 4.855, 19.08], [5.08, 1.792, 20.03], [5.078, 6.937, 20.025], [1.688, 1.792, 20.031], [1.69, 6.937, 20.026], [3.384, 3.285, 20.772], [3.384, 8.431, 20.82], [6.769, 3.281, 20.794], [6.769, 8.418, 20.858]]}, "structure_relaxed_in_r2scan": {"lattice_angstrom": [[6.769, 0.0, 0.0], [0.0, 10.154, 0.0], [0.001, 2.34, 37.407]], "species": ["Ni", "Ni", "Ni", "Ni", "Ge", "Ge", "Ge", "Ge", "Ge", "Ge", "Ge", "Ge", "Ni", "Ni", "Ni", "Ni", "Ni", "Ni", "Ni", "Ni", "As", "As", "As", "As", "As", "As", "B", "B", "B", "B", "B", "B", "As", "As", "As", "As", "As", "As", "B", "B", "B", "B", "B", "B", "As", "As", "As", "As", "As", "As", "B", "B", "B", "B", "B", "B", "As", "As", "As", "As", "As", "As", "B", "B", "B", "B", "B", "B", "As", "As", "As", "As", "As", "As", "B", "B", "B", "B", "B", "B", "As", "As", "As", "As", "As", "As", "B", "B", "B", "B", "B", "B", "As", "As", "As", "As", "As", "As", "B", "B", "B", "B", "B", "B", "As", "As", "As", "As", "As", "As", "B", "B", "B", "B", "B", "B", "As", "As", "As", "As", "As", "As", "B", "B", "B", "B", "B", "B", "As", "As", "As", "As", "As", "As", "Ni", "Ni", "Ni", "Ni", "Ni", "Ni", "Ni", "Ge", "Ge", "Ge", "Ge", "Ge", "Ge", "Ge", "Ge", "Ni", "Ni", "Ni", "Ni", "Ni", "Ni", "Ni", "Ni", "Ge", "Ge", "Ge", "Ge", "Ge", "Ge", "Ge", "Ge", "Ni", "Ni", "Ni", "Ni", "Ni", "Ni", "Ni", "Ni", "Ge", "Ge", "Ge", "Ge", "Ge", "Ge", "Ge", "Ge", "Ni", "Ni", "Ni", "Ni"], "cartesian_positions_angstrom": [[6.766, 3.491, -16.091], [3.383, 3.492, -16.088], [3.383, 8.596, -16.082], [6.766, 8.596, -16.063], [1.697, 1.909, -15.321], [5.069, 1.908, -15.321], [1.696, 7.19, -15.198], [5.069, 7.189, -15.198], [3.385, 5.054, -14.419], [0.001, 4.996, -14.364], [6.769, 10.096, -14.234], [3.384, 10.079, -14.249], [5.041, 3.566, -13.773], [1.73, 3.566, -13.773], [1.686, 8.661, -13.235], [5.086, 8.661, -13.236], [1.697, 5.997, -13.201], [5.073, 5.997, -13.2], [5.063, 1.154, -13.045], [1.706, 1.154, -13.045], [5.075, 3.115, -11.555], [1.694, 3.114, -11.555], [1.691, 7.152, -11.291], [5.079, 7.153, -11.291], [1.693, 9.94, -11.22], [5.076, 9.94, -11.221], [6.769, 3.329, -10.352], [3.385, 3.327, -10.348], [3.385, 6.905, -10.137], [6.769, 6.906, -10.135], [3.385, 10.077, -10.067], [6.769, 10.079, -10.069], [3.384, 5.073, -9.115], [0.0, 5.073, -9.115], [3.385, 1.693, -9.007], [6.77, 1.695, -9.009], [6.77, 8.469, -8.816], [3.385, 8.467, -8.816], [5.077, 5.075, -7.873], [1.692, 5.075, -7.873], [1.692, 1.698, -7.798], [5.077, 1.698, -7.799], [1.693, 8.468, -7.666], [5.077, 8.468, -7.666], [5.077, 3.401, -6.626], [1.692, 3.401, -6.626], [1.692, 6.733, -6.578], [5.077, 6.733, -6.578], [5.077, 0.03, -6.546], [1.692, 0.03, -6.546], [3.385, 0.022, -5.362], [3.385, 3.394, -5.412], [3.385, 6.741, -5.382], [0.0, 0.021, -5.361], [-0.0, 3.394, -5.412], [-0.0, 6.741, -5.382], [3.385, 1.709, -4.187], [3.385, 5.068, -4.186], [3.384, 8.457, -4.194], [0.0, 1.708, -4.186], [0.0, 5.067, -4.186], [0.0, 8.457, -4.194], [5.077, 8.461, -2.992], [5.077, 1.692, -2.992], [5.077, 5.077, -2.992], [1.692, 8.461, -2.992], [1.692, 1.692, -2.992], [1.692, 5.077, -2.992], [5.077, 0.0, -1.795], [5.077, 3.384, -1.795], [5.077, 6.769, -1.795], [1.692, 0.0, -1.795], [1.692, 3.384, -1.795], [1.692, 6.769, -1.795], [0.0, 6.769, -0.598], [0.0, 0.0, -0.598], [0.0, 3.384, -0.598], [3.384, 6.769, -0.598], [3.384, 0.0, -0.598], [3.384, 3.384, -0.598], [0.0, 8.461, 0.598], [0.0, 1.692, 0.598], [0.0, 5.077, 0.598], [3.384, 8.461, 0.598], [3.384, 1.692, 0.598], [3.384, 5.077, 0.598], [1.692, 5.077, 1.795], [1.692, 8.461, 1.795], [1.692, 1.692, 1.795], [5.077, 5.077, 1.795], [5.077, 8.461, 1.795], [5.077, 1.692, 1.795], [1.692, 6.769, 2.992], [1.692, 0.0, 2.992], [1.692, 3.384, 2.992], [5.077, 6.769, 2.992], [5.077, 0.0, 2.992], [5.077, 3.384, 2.992], [3.384, 3.379, 4.191], [3.384, 6.766, 4.186], [3.384, 0.003, 4.186], [-0.0, 3.379, 4.193], [-0.0, 6.77, 4.192], [-0.0, 0.005, 4.188], [3.384, 5.07, 5.383], [3.384, 8.464, 5.37], [3.384, 1.687, 5.396], [-0.0, 5.07, 5.386], [-0.0, 8.472, 5.38], [-0.0, 1.688, 5.403], [5.069, 8.473, 6.563], [1.7, 8.474, 6.563], [1.693, 5.071, 6.58], [5.075, 5.071, 6.58], [5.072, 1.681, 6.607], [1.696, 1.681, 6.606], [5.077, 6.784, 7.742], [1.691, 6.785, 7.742], [1.702, 10.133, 7.804], [1.698, 3.382, 7.796], [5.071, 3.382, 7.796], [5.066, 10.133, 7.804], [3.384, 6.798, 8.919], [6.769, 6.787, 8.928], [-0.0, 10.106, 8.996], [6.769, 3.377, 9.001], [3.384, 3.394, 9.024], [3.384, 10.126, 9.062], [6.768, 5.115, 10.114], [3.384, 5.148, 10.121], [6.769, 1.654, 10.141], [3.384, 8.394, 10.237], [6.768, 8.402, 10.24], [3.384, 1.711, 10.258], [1.668, 5.627, 11.662], [5.099, 5.627, 11.662], [5.222, 0.978, 11.699], [1.546, 0.978, 11.699], [1.706, 8.447, 11.886], [5.062, 8.447, 11.886], [3.384, 2.348, 12.536], [3.384, 9.956, 12.854], [6.768, 9.86, 12.92], [3.384, 4.677, 12.963], [6.768, 4.736, 13.062], [1.689, 6.84, 13.73], [5.078, 6.841, 13.729], [5.173, 1.954, 13.921], [1.595, 1.952, 13.921], [3.383, 8.373, 14.583], [6.769, 8.347, 14.647], [6.769, 3.334, 14.838], [3.383, 3.291, 14.819], [3.385, 0.774, 15.192], [3.384, 5.864, 15.186], [6.768, 0.765, 15.263], [6.768, 5.882, 15.259], [5.06, 9.415, 15.948], [5.061, 4.378, 16.047], [1.707, 9.416, 15.948], [1.707, 4.379, 16.048], [3.384, 2.298, 16.992], [3.383, 7.403, 16.911], [6.768, 2.36, 17.028], [6.768, 7.444, 16.962], [5.106, 0.8, 17.705], [5.089, 5.927, 17.741], [1.661, 0.8, 17.706], [1.679, 5.927, 17.742], [5.045, 8.438, 18.266], [5.046, 3.354, 18.341], [1.722, 8.438, 18.266], [1.722, 3.354, 18.341], [3.384, 9.973, 19.03], [3.384, 4.92, 19.062], [6.768, 9.918, 19.05], [6.768, 4.882, 19.054], [5.08, 1.771, 20.029], [5.078, 6.92, 20.037], [1.687, 1.77, 20.03], [1.689, 6.919, 20.037], [3.384, 3.293, 20.714], [3.384, 8.443, 20.761], [6.769, 3.293, 20.731], [6.769, 8.436, 20.813]]}}], "notes_on_the_results": {"notes": ["in cells 1 and 2 the two interfaces together are rich in the semiconductor's anions, as the search could choose among a face's endings and add atoms; a real contact with fewer to draw on could have another barrier", "the chemical potentials given are in the middle of the range that the two crystals allow; the search could add or remove atoms at those, as if from a reservoir, and the interface energy includes what that gained; had the two crystals been their only source, with pure elements left over, the same cells would give about 1.3 J/m², or less if those elements reacted in turn"]}, "run_times": ["structure search with the learned potential PET-MAD, 2 runs (185 to 186 atoms): 729 to 1,260 s each on 16 vCPUs (AMD EPYC, Intel Xeon).", "r²SCAN relaxation in our DFT code, 2 runs (185 to 186 atoms): 183 to 264 s each on 16 vCPUs (AMD EPYC, Intel Xeon).", "r²SCAN single point in our DFT code (186 atoms): 351 s on 60 vCPUs (AMD EPYC).", "r²SCAN single point in our DFT code (185 atoms): 184 s on 60 vCPUs (AMD EPYC)."]}